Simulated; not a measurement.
{"subject": "Diffusion of one Ru adatom on Ta(110) with W in a quarter of its top layer", "series": ["Adatoms on Ta(110) with W in a quarter of its top layer, in which the adatom changes", "Ru adatoms on Ta(110), with a solute in a quarter of its top layer, in which the solute changes"], "substrate": "The cell has Ta₆₀W₄ and one adatom, in 11.41 × 11.41 Å at 109°, and is 22.5 Å high. It was cut from the bcc crystal (a = 3.294 Å in r²SCAN+rVV10), with close-packed rows along x, and its lowest 32 atoms are held. The added element's arrangement is a chosen model, p(2×2), and wasn't compared with others, such as mixed, clustered or misfitted ones. The clean slab was relaxed in each semilocal method, also from one random shake, which found nothing lower by over 0.02 eV. No other reconstruction was tried, whatever the real face does.", "method": {"r²SCAN+rVV10": "Plane-wave PAW in the DFT code, with a cutoff of 450 eV (the middle of a smooth one), 3 × 3 k-points centred on Γ, Gaussian smearing of 0.15 eV extrapolated to zero, and a dipole correction. Sites and saddles were run without spin, unless a test of each found a lower magnetic state. Each site and saddle is converged to 0.03 eV/Å on DFT's own forces, and each saddle's DFT curvature along its path is negative or nearly zero, unless a doubt says otherwise. Forces had an SCF tolerance of 1e-6 eV an atom, which is looser than the default. Each energy had the default, and the program's search for lower electronic states.", "PBEsol": "Converged in the same way at its own lattice constant (-0.4%), with a cutoff of 420 eV. Its points began at r²SCAN+rVV10's, and it had no search of its own for other sites or paths.", "RPBE": "Converged in the same way at its own lattice constant (+1.4%), with a cutoff of 420 eV. Its points began at r²SCAN+rVV10's, and it had no search of its own for other sites or paths.", "search": "The learned potential PET-MAD-S v1.6.0 and then PET-OMAD-S v1.0.0, corrected to this case's 17 r²SCAN+rVV10 points, proposed the structures. From 13 unlike places it found 2 sites and traced 5 paths between sites, and 5 exchanges with one surface atom, of which DFT followed the lowest if it came within about 0.6 eV of the hops. Every energy here is DFT's, but which sites a saddle joins, and the stability of each point in other directions, rest on that corrected potential. An exchange that DFT didn't follow can still end far below the adatom's lowest site.", "left_out": "The energies have no zero-point or thermal part, and no spin–orbit coupling. The cell is neutral, and the surface has no defects but those named."}, "known_errors": ["No measurement on a strained, capped, alloyed or partly covered metal was compared. Against 87 measured barriers on flat faces, mostly of metals, r²SCAN+rVV10's median error is 26% (0.08 eV), more often too high than too low, which misses our mark of 20%. Between cases that share an adatom or a substrate and differ by over 0.1 eV, it has the right order in 169 of 186 pairs, with a mean error of 47% of the mean difference. The measurements have errors too, and those of different laboratories sometimes differ severalfold. On the 67 that all three have, the median errors are 25% in r²SCAN+rVV10, 26% in PBEsol and 19% in RPBE.", "Against 26 measured adsorption energies of metal atoms, nearly all on metals, r²SCAN+rVV10's median error is 26% (0.53 eV; always guessing the measured median gives 15%), and it binds too strongly in 21. That misses our mark of 10%.", "A harder search from other starts, begun on another potential, was made for 24 random cases of this sort. It changed none of 31 barriers by over 0.03 eV, and 2 more had a value in only one of the searches. Rearranged structures are only met by chance, and it met one over 0.1 eV below the usual search's lowest in 1 of those cases. In one its lowest site was 1.6 eV (20%) higher.", "In 15 random cases on flat metals, two more layers with a finer k-mesh and more vacuum changed barriers by a mean of 0.01 eV (2% of their mean size) and at most 0.03 eV, and adsorption energies by a mean of 0.04 eV (1% or less of their mean size) and at most 0.14 eV. In 1 case the larger cell gave no barrier. In one more the two cells' lowest sites were unlike structures, 2.8 eV apart.", "In 11 random cases on flat metals, a wider cell changed barriers by a mean of 0.01 eV (3% of their mean size) and at most 0.07 eV, and adsorption energies by a mean of 0.04 eV (1% of their mean size) and at most 0.11 eV. In one more the two cells' lowest sites were unlike structures, 1.1 eV apart."], "meanings": "An adsorption energy is from the clean slab and the free atom, and is negative where the atom binds. A barrier for hopping is the highest saddle on the lowest route that was found from the adatom's lowest site to a copy of it, less that site's energy. A structure counts as rearranged, and not as a site, if an atom of the slab has left its place, or if the adatom lies over 2 Å below where it would touch the slab from above (by covalent radii).", "energies_eV": {"barrier for hopping, in the easiest direction": {"r²SCAN+rVV10": 1.038, "PBEsol": 1.03, "RPBE": 0.971}, "adsorption energy": {"r²SCAN+rVV10": -6.988, "PBEsol": -7.839, "RPBE": -6.474}}, "agreement_between_methods": ["The barrier for hopping spans 0.067 eV among these 3 methods, or 7% of their mean size.", "The adsorption energy spans 1.365 eV among these 3 methods, or 19% of their mean size.", "They agree on the sign of each energy that more than one of them gives."], "rates_per_second": {"about": "At 25, 100, 250 and 400 °C, for crossing one copy of that saddle from the site that its barrier counts from, by transition-state theory with no tunnelling or recrossing. Every method takes r²SCAN+rVV10's prefactors, which treat the adatom alone, on a held slab, as a quantum harmonic oscillator. The prefactors haven't been checked against measurements, and an error of 0.1 eV in a barrier changes a rate 49-fold at 25 °C and 5.6-fold at 400 °C.", "hopping, in the easiest direction": {"prefactor": "1.9e12, 1.9e12, 1.9e12, 1.9e12 (from vibrations of 1.7, 4.4 and 7.0 THz at the site, and 4.1 and 7.0 THz across the saddle)", "r²SCAN+rVV10": "5.4e-6, 1.8e-2, 1.9e2, 3.2e4", "PBEsol": "7.4e-6, 2.3e-2, 2.3e2, 3.7e4", "RPBE": "7.3e-5, 1.5e-1, 8.4e2, 1.0e5", "fastest_over_slowest": "14, 8, 4.4, 3.2"}}, "routes_in_r²SCAN+rVV10": {"barrier for hopping, in the easiest direction": "Routes of this height span the whole plane. On the corrected potential one of them has 2 moves, of 2.7 and 3.0 Å, and advances by (-1.9, 5.4) Å."}, "sites_and_saddles_in_r²SCAN+rVV10": {"lowest site": {"place": "a long bridge (the lattice's own site)", "nearest_neighbours_A": "1 W at 2.39, 1 Ta at 2.42, 2 Ta at 2.80", "height_over_the_clean_slab's_outermost_atom_A": 1.67, "most_displaced_atom_of_the_slab": "Ta, by 0.09 Å", "adatom's_Bader_charge_e": -0.91, "adatom's_Hirshfeld_moment_muB": 0.0, "change_in_the_work_function_eV": -0.28, "atoms_around_the_adatom_A": "Ru 0.00 0.00 0.00; W -0.92 -1.30 -1.77; Ta 1.00 1.42 -1.68; Ta 1.93 -1.27 -1.58; Ta -1.84 1.40 -1.58; Ta 0.03 0.04 -3.94"}, "saddle of the hop": {"energy_over_the_lowest_site_eV": 1.038, "place": "a short bridge", "nearest_neighbours_A": "1 Ta at 2.35, 1 Ta at 2.36", "height_over_the_clean_slab's_outermost_atom_A": 1.77, "most_displaced_atom_of_the_slab": "W, by 0.15 Å", "adatom's_Bader_charge_e": -0.81, "adatom's_Hirshfeld_moment_muB": 0.0, "change_in_the_work_function_eV": -0.26, "adatom's_rough_share_of_the_motion_along_the_path": 0.9, "atoms_around_the_adatom_A": "Ru 0.00 0.00 0.00; Ta -0.57 1.40 -1.80; Ta 0.49 -1.43 -1.81; Ta 2.25 1.27 -1.68; W -2.35 -1.28 -1.79; W 3.34 -1.38 -1.87; Ta -3.43 1.36 -1.75"}, "other site 1": {"energy_over_the_lowest_site_eV": 0.256, "place": "a long bridge (the lattice's own site)", "nearest_neighbours_A": "2 Ta at 2.41, 1 W at 2.73, 1 Ta at 2.87", "height_over_the_clean_slab's_outermost_atom_A": 1.67, "most_displaced_atom_of_the_slab": "Ta, by 0.13 Å", "adatom's_Bader_charge_e": -0.92, "adatom's_Hirshfeld_moment_muB": 0.0, "change_in_the_work_function_eV": -0.27, "atoms_around_the_adatom_A": "Ru 0.00 0.00 0.00; Ta 1.10 1.31 -1.70; Ta -0.87 -1.47 -1.70; W -1.76 1.24 -1.69; Ta 1.96 -1.39 -1.57; Ta 0.13 -0.09 -3.97"}}, "clean_surface": {"work_function_eV": {"r²SCAN+rVV10": 4.92, "PBEsol": 4.82, "RPBE": 4.59}, "top_layer's_d_band_centre_from_the_Fermi_level_eV": {"r²SCAN+rVV10": {"Ta": 1.19, "W": 0.55}}}, "free_atom": {"moment_muB": {"r²SCAN+rVV10": 4.0, "PBEsol": 4.0, "RPBE": 4.0}}, "run_times": ["r²SCAN+rVV10 relaxation of a bulk metal in the DFT code (1 atoms): 12 s on 8 vCPUs (AMD EPYC).", "r²SCAN+rVV10 relaxation of a clean slab (64 atoms): 1,419 s on 16 vCPUs (AMD EPYC).", "search for sites and paths on the learned potential PET-MAD-S v1.6.0 (65 atoms): 330 s on 8 vCPUs (AMD EPYC).", "r²SCAN+rVV10 single points that steer the search in the DFT code, 5 runs (65 atoms): 484 to 1,190 s each on 16 vCPUs (AMD EPYC, AMD EPYC 9755, Intel Xeon).", "search for sites and paths on the learned potential PET-OMAD-S v1.0.0, corrected to the DFT points so far, 2 runs (65 atoms): 153 to 296 s each on 8 vCPUs (AMD EPYC).", "r²SCAN+rVV10 points that settle a minimum, and its search for lower states, in the DFT code, 2 runs (65 atoms): 1,790 to 3,284 s each on 16 vCPUs (Intel Xeon).", "r²SCAN+rVV10 points that settle a saddle, and its search for lower states, in the DFT code (65 atoms): 2,994 s on 16 vCPUs (AMD EPYC 9755).", "r²SCAN+rVV10 single point of a clean slab, with the search for lower states, in the DFT code (64 atoms): 2,317 s on 16 vCPUs (AMD EPYC).", "r²SCAN+rVV10 states of a free atom in the DFT code (1 atoms): 40 s on 8 vCPUs (AMD EPYC).", "r²SCAN+rVV10 single points for the adatom's vibrations in the DFT code, 2 runs (65 atoms): 400 to 1,416 s each on 16 vCPUs (AMD EPYC, Intel Xeon).", "PBEsol relaxation of a bulk metal in the DFT code (1 atoms): 8 s on 8 vCPUs (AMD EPYC).", "PBEsol relaxation of a clean slab, 2 runs (64 atoms): 67 to 487 s each on 16 vCPUs (AMD EPYC, Intel Xeon 6975P-C).", "PBEsol single point of a clean slab, with the search for lower states, in the DFT code (64 atoms): 642 s on 16 vCPUs (AMD EPYC).", "PBEsol states of a free atom in the DFT code (1 atoms): 14 s on 8 vCPUs (AMD EPYC).", "PBEsol points that settle a minimum, and its search for lower states, in the DFT code, 2 runs (65 atoms): 560 to 1,174 s each on 16 vCPUs (AMD EPYC, AMD EPYC 9755).", "PBEsol points that settle a saddle, and its search for lower states, in the DFT code (65 atoms): 618 s on 16 vCPUs (AMD EPYC).", "RPBE relaxation of a bulk metal in the DFT code (1 atoms): 9 s on 8 vCPUs (AMD EPYC).", "RPBE relaxation of a clean slab, 2 runs (64 atoms): 97 to 1,109 s each on 16 vCPUs (AMD EPYC 9755, Intel Xeon).", "RPBE single point of a clean slab, with the search for lower states, in the DFT code (64 atoms): 647 s on 16 vCPUs (AMD EPYC).", "RPBE states of a free atom in the DFT code (1 atoms): 16 s on 8 vCPUs (AMD EPYC).", "RPBE points that settle a minimum, and its search for lower states, in the DFT code, 2 runs (65 atoms): 649 to 735 s each on 16 vCPUs (AMD EPYC, Intel Xeon).", "RPBE points that settle a saddle, and its search for lower states, in the DFT code (65 atoms): 885 s on 16 vCPUs (Intel Xeon)."]}